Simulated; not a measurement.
{"formula": "SrUCl6", "space_group": "R-3", "property": "effective masses", "method": {"name": "r²SCAN+U without spin–orbit coupling or phonons, as the bare bands' conductivity masses, averaged over each edge's carriers at 300 K", "program": "The DFT code and BoltzTraP2 26.3.1"}, "notes": ["A carrier's mass is the harmonic mean over directions.", "The distance to the next band is the least at one k-point, among the states within 0.1 eV of the edge.", "A density-of-states mass is that of one band with both spins which would hold as many carriers.", "The moments are held in their order, which a real crystal may have lost at 300 K. Another order, even of nearly the same energy, can halve or double a heavy mass.", "These masses can depend strongly on the U, and with the same U two codes differed by a quarter in one of our tests. Real carriers in such a crystal may hop as small polarons, which are left out.", "In reality an actinide's 5f bands are much changed by spin–orbit coupling and by correlation, which are left out, so the figures for any edge that is made of them are only a rough guide.", "Coordinates of k are in the reciprocal axes of the conventional cell.", "The remaining notes are on the crystal's structure and ground state.", "The ground state's moments on uranium are the spins alone, without the orbital moments that spin–orbit coupling brings. The real moments on uranium, and their order, may be quite different, or they may vanish.", "In our tests on UO₂, CeO₂ and CeF₃, the gap in r²SCAN+U was about 1 to 3 eV too narrow (against the measured gaps in Chen and Kaltsoyannis, J. Phys. Chem. C 126, 11426, 2022; Lukens et al., Chemical Science, 2023; and Itoh et al., Journal of Luminescence, 2009).", "With spin–orbit coupling a gap in r²SCAN+U is usually too narrow, so it needn't be nearer the real one than the gap without.", "r²SCAN+U can choose the wrong magnetic order, or give one to a crystal that really has none."], "caution": "Some of these results are doubtful; see the notes after them.", "values": {"electron_mass_mₑ": 41, "electron_masses_by_direction_mₑ": {"in the ab plane": 39, "along c": 44}, "electron_density_of_states_mass_mₑ": 23, "effective_density_of_conduction_states_at_300_K_per_cm3": 2.8e+21, "conduction_bottom_at": "zone-boundary point k = (0.5, 0, 0.5)", "distance_to_the_next_conduction_band_of_its_spin_eV": 0.0, "distance_to_the_conduction_bottom_of_the_other_spin_eV": 0.91, "hole_mass_mₑ": 24, "hole_masses_by_direction_mₑ": {"in the ab plane": 19, "along c": 46}, "hole_density_of_states_mass_mₑ": 13, "effective_density_of_valence_states_at_300_K_per_cm3": 1.2e+21, "valence_top_at": "zone-boundary point k = (0, 0.5, 1)", "distance_to_the_next_valence_band_of_its_spin_eV": 0.02, "distance_to_the_valence_top_of_the_other_spin_eV": 1.39}, "structure": {"cell": {"a": 6.745, "c": 19.366}, "sites": [["Sr", "3a", 0, 0, 0], ["U", "3b", 0, 0, 0.5], ["Cl", "18f", -0.0143, 0.3097, 0.5799]], "relaxed_in": "r²SCAN+U (U = 1 eV on uranium)", "starting_structure": "a calculated one from the Alexandria database"}, "ground_state": {"method": "r²SCAN+U", "program": "dft", "energy_above_hull_meV_per_atom": 23, "magnetic_order": "ferromagnetic", "kind_of_order_is_decided_in_this_method": false}, "notes_on_the_results": {"notes": ["Two bands of one spin meet at the conduction bottom, to within 5 meV.", "The gap of these bands, 1.92 eV, is well under HSE06's, 3.30, so their edges may be other states than the real ones, or have other shapes.", "The remaining notes are on the crystal's structure and ground state.", "The magnetic order is undecided, since the lowest states are too close to rank with confidence."], "on_the_method": {"known_error": "We have no test on magnets or on bands as narrow as its electrons' and holes', whose masses depend strongly on the functional and the U, and whose real carriers often hop as small polarons."}}, "run_times": {"this_property": ["r²SCAN+U single point with band energies, 4 runs (8 atoms, 200 k-points, spin-polarised): from 15 s (bands at 40 k-points) to 50 s (bands at 320 k-points) on 16 vCPUs, summing to 2.0 min.", "BoltzTraP2, band interpolation and Boltzmann transport (8 atoms, 4 bands, 63 irreducible k-points): 4 s on 4 vCPUs (AMD EPYC).", "Together these used 33 vCPU-minutes."]}}